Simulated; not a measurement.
{"formula": "KBr", "space_group": "Fm-3m", "property": "relaxed structure and ground state", "method": {"name": "revPBE", "program": "dft", "in_general": "The crystal is relaxed with density functional theory in a plane-wave PAW code, using revPBE, a GGA functional, with spin. DFT starts from a learned potential's guess (PET-MAD or PET-OMat) where that lies near the starting structure, and from the starting structure too where the guess goes far. A few collinear magnetic orders are tried wherever a moment survives, and the relaxation keeps the starting symmetry unless such an order lowers it. All this is at 0 K, for perfectly ordered crystals, without zero-point energy, spin–orbit coupling, a Hubbard U or long-range dispersion forces."}, "values": {"volume_Å3_per_atom": 40.92, "density_g_per_cm3": 2.41, "formation_energy_eV_per_atom": -1.759, "band_gap_eV": 4.4, "least_direct_gap_eV": 4.4, "magnetic_order": "none"}, "structure": {"cell": {"a": 6.892}, "sites": [["K", "4a", 0, 0, 0], ["Br", "4b", 0.5, 0.5, 0.5]], "relaxed_in": "revPBE", "starting_structure": "a measured one from the Crystallography Open Database", "before_relaxation": {"space_group": "Fm-3m", "cell": {"a": 6.585}, "sites": [["K", "4a", 0, 0, 0], ["Br", "4b", 0.5, 0.5, 0.5]]}}, "measured": ["Measured at an unlisted temperature: a = 6.600 Å (Wyckoff, Crystal Structures, volume 1, 1963; COD 9008650). The relaxed volume is 13.9% larger.", "The calculation began from the structure of COD 9009734 (the Crystallography Open Database).", "That cell is probably in kX units, and so 0.2% too short, which makes its volume 0.6% too small."], "notes_on_the_results": {"notes": ["Relaxed KBr: space group Fm-3m, 2 atoms in the primitive cell, 40.92 Å³ per atom, 2.41 g/cm³", "Neighbours: K has 6 Br at 3.45 Å [KBr₆ octahedron]. Br has 6 K at 3.45 Å.", "Formation energy: −1.759 eV per atom, from bcc K (space group Im-3m) and solid Br₂ (space group Cmce).", "Magnetism: no moments survive from a start with parallel spins.", "Band gap (revPBE): 4.40 eV, direct, at Γ."]}, "run_times": {"this_calculation": ["revPBE single point (2 atoms, 5×5×5 k-mesh, spin-polarised): 1 s on 4 vCPUs (Intel Xeon).", "revPBE relaxation, 2 runs (2 atoms): 2 s (5×5×5 k-mesh, 6 steps) and 2 s (8×8×8 k-mesh, 2 steps) on 4 vCPUs (Intel Xeon).", "revPBE single point with band energies, 2 runs (2 atoms, 5×5×5 k-mesh): 1 s (bands at 47 k-points) and 1 s (bands at 2 k-points) on 4 vCPUs (Intel Xeon).", "Together these used 28 vCPU-seconds."]}}